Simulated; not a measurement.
{"formula": "Cs4Zn2PbGe", "space_group": "Amm2", "property": "band gap", "method": {"name": "HSE06, without phonons or spin–orbit coupling, but for the values that name the coupling", "program": "dft", "known_error": "In our tests on 27 semiconductors to which it gave under 1 eV, HSE06 missed the measured gap by 0.2 eV on average."}, "notes": ["The change that spin–orbit coupling makes to the gap is from HSE06 made self-consistent with it."], "values": {"band_gap_eV": 0.72, "gap_type": "direct", "valence_top_at": "Γ", "conduction_bottom_at": "Γ", "least_direct_gap_eV": 0.72, "band_gap_with_spin_orbit_eV": 0.68, "least_direct_gap_with_spin_orbit_eV": 0.68}, "structure": {"cell": {"a": 6.903, "b": 11.941, "c": 8.133}, "sites": [["Cs", "4d", 0, 0.1613, 0], ["Cs", "4e", 0.5, 0.1689, 0.3134], ["Zn", "4c", 0.2752, 0, 0.6793], ["Pb", "2a", 0, 0, 0.4502], ["Ge", "2b", 0.5, 0, 0.9025]], "relaxed_in": "r²SCAN", "starting_structure": "a calculated one from the Open Quantum Materials Database"}, "ground_state": {"method": "r²SCAN", "program": "dft", "energy_above_hull_meV_per_atom": 0, "band_gap_eV": 0.63, "band_gap_with_spin_orbit_eV": 0.6, "magnetic_order": "none"}, "notes_on_the_results": {"notes": ["The coupling changes the ground state's gap by at most a third, and on average narrows its direct gaps by under a third of the least one, so the bands are taken not to be inverted by it."]}, "run_times": {"this_property": ["HSE06 single point with band energies, 2 runs (8 atoms): 18 s (3×3×3 k-mesh, bands at 5 k-points) and 23 s (60 k-points, bands at 4 k-points) on 16 vCPUs (AMD EPYC).", "HSE06+SOC single point with band energies (8 atoms, 3×3×3 k-mesh, bands at 1 k-point): 48 s on 16 vCPUs (AMD EPYC).", "Together these used 24 vCPU-minutes."]}}